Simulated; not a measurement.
{"formula": "BaMo(PO4)2", "space_group": "P-1", "property": "relaxed structure and formation energy", "method": {"name": "r²SCAN+U (U = 2.7 eV on Mo)", "program": "dft", "known_error": "On oxides and halides with a U in our tests, it missed measured formation enthalpies by 0.03 eV per atom and volumes by 1% on average. Its competing phases and elements may have used one too. Put on one zero, their energies agreed within 0.13 meV per atom in nine of ten, but about one magnetic run in fifty ended in another state."}, "notes": ["A learned potential took the relaxation's first steps, and DFT finished it. No distortion of lower symmetry was looked for, except any that an order of spins or orbitals brings, so the crystal may be unstable against one.", "The hull is built from a list of measured and predicted phases of these elements, in the same method. Most of those were relaxed by a learned potential and then loosely by DFT, which in a few left the potential's cell as it was.", "The energies of the metals with a U, and of O₂, F₂ and Cl₂, each have a shift that is fitted to measured formation enthalpies.", "A label such as O1 counts that element's sites, in the structure's order.", "The formation energy is relative to bcc Ba, Mo's fitted energy, black P (measured enthalpies usually start from red P or else from white P, which lies higher) and O₂'s fitted energy.", "The relaxed crystal is itself among the listed phases, one from the Materials Project.", "Its gap is called direct or indirect in the zone of the magnetic cell, which is twice as large as the crystal's primitive cell and folds its bands.", "The gap in r²SCAN+U may be too narrow, but a U on Mo or W can also open a gap in a crystal that is really a metal.", "r²SCAN+U can choose the wrong magnetic order, or give one to a crystal that really has none.", "With a U, an order of the d orbitals can distort a crystal far more than it really does."], "caution": "Some of these results are doubtful; see the notes after them.", "values": {"formation_energy_eV_per_atom": -2.698, "energy_above_hull_meV_per_atom": 0, "band_gap_eV": 1.74, "gap_is_direct": false, "least_direct_gap_eV": 1.78, "density_g_per_cm3": 4.12, "volume_Å3_per_atom": 14.21, "magnetic_order": "antiferromagnetic", "kind_of_order_is_decided_in_this_method": true, "net_moment_μB_per_formula_unit": 0.0, "dimensions_of_bonding": 3, "is_polar": false, "nearest_neighbours_Å": {"P–O": 1.51, "Mo–O": 1.97, "Ba–O": 2.79}, "neighbours": {"Ba": "10 O at 2.79 to 3.17 Å", "Mo": "6 O (2 at 1.97, 2 at 2.02 and 2 at 2.09 Å) [MoO₆ octahedron, angles 85 to 95°]", "P": "4 O (1 at 1.51, 2 at 1.54 and 1 at 1.56 Å)", "O1": "1 P at 1.54 Å and 1 Mo at 1.97 Å (P–O–Mo 145°)", "O2 and O3": "1 P at 1.54 to 1.56 Å, 1 Mo at 2.02 to 2.09 Å (P–O–Mo 134 to 137°) and 1 Ba at 2.80 Å", "O4": "1 P at 1.51 Å and 3 Ba (1 at 2.79, 1 at 3.13 and 1 at 3.17 Å)"}, "shortest_distances_of_other_pairs_Å": {"Ba–Mo": 3.93}, "lowest_mixture_of_other_formulas": [{"formula": "Ba3Mo2O2(PO4)4", "space_group": "P-1", "share_of_atoms": 0.562, "formation_energy_eV_per_atom": -2.757, "structure_is_from": "the Materials Project"}, {"formula": "BaMo2(P2O7)2", "space_group": "C2/c", "share_of_atoms": 0.438, "formation_energy_eV_per_atom": -2.575, "structure_is_from": "the Materials Project"}], "energy_above_that_mixture_meV_per_atom": -21}, "measured": ["Measured at an unlisted temperature, in space group C2/m: a = 8.211 Å, b = 5.276 Å, c = 7.816 Å and β = 94.78° (Leclaire et al., Journal of Solid State Chemistry, 1995; COD 1001653). The relaxed volume is 1.1% larger. The relaxed crystal is less symmetric than the measured one: its cell's shape differs by strains of up to 0.7%, and its atoms are displaced by up to 0.07 Å.", "The measured magnetic order is antiferromagnetic, in a stripe pattern within the planes, at 1.5 K, by neutron diffraction, on a powder (Hembacher et al., arXiv:1806.09314, 2018).", "The measured ordered moment of its Mo atoms is 1.42 μB, with a calculated covalent form factor, at 1.5 K, by neutron diffraction, on a powder (Hembacher et al., arXiv:1806.09314, 2018).", "The measured Néel temperature is 21.2 K, by neutron diffraction, on a powder (Hembacher et al., arXiv:1806.09314, 2018).", "The measured Weiss temperature is −111 ± 11 K, from the magnetic susceptibility, on a polycrystal (Hembacher et al., arXiv:1806.09314, 2018).", "A real order can be non-collinear, or repeat over a longer distance than any of the few arrangements that are calculated.", "An ordered moment that is measured by neutrons includes the orbital part, and in an antiferromagnet is lowered by zero-point fluctuations of the spins, while a calculated one is the spin within a sphere.", "Measured on BaMoP2O8 (C2/m): volume 14.06 Å³/atom (diffraction)."], "structure": {"cell": {"a": 4.881, "b": 4.901, "c": 7.862, "alpha": 85.58, "beta": 86.2, "gamma": 65.49}, "sites": [["Ba", "1a", 0, 0, 0], ["Mo", "1b", 0, 0, 0.5], ["P", "2i", 0.3691, 0.3729, 0.2896], ["O", "2i", 0.2295, 0.2437, 0.4383], ["O", "2i", 0.2504, 0.714, 0.3097], ["O", "2i", 0.2833, 0.7744, 0.6886], ["O", "2i", 0.3079, 0.3168, 0.1127]], "relaxed_in": "r²SCAN+U (U = 2.7 eV on Mo)", "before_relaxation": {"source": "a measured one from the Crystallography Open Database", "space_group": "C2/m", "cell": {"a": 8.211, "b": 5.276, "c": 7.816, "beta": 94.78}, "sites": [["Ba", "2a", 0, 0, 0], ["Mo", "2c", 0, 0, 0.5], ["P", "4i", 0.3706, 0, 0.7101], ["O", "4i", 0.2348, 0, 0.5608], ["O", "4i", 0.3138, 0, 0.8878], ["O", "8j", 0.0242, 0.261, 0.3123]]}}, "notes_on_the_results": {"notes": ["The crystal's relaxation began in space group C2/m with 12 atoms in the primitive cell, and didn't keep that symmetry.", "Through its 10 O, Ba shares edges with 6 Ba, 2 Mo and 4 P, and corners with 2 P. Through its 6 O, Mo shares edges with 2 Ba, and corners with 6 P. Through its 4 O, P shares edges with 2 Ba, and corners with 1 Ba and 3 Mo.", "Another structure of this formula, a measured one (COD 1001653) in space group C2/m, lies 2 meV per atom above the crystal, which counts as a tie, and has nearly the same volume.", "Occupations of the d shells' natural orbitals, out of 1 for each spin, with U = 2.7 eV on Mo: Mo, majority 0.98, 0.97, 0.35, 0.31, 0.27 and minority 0.31, 0.29, 0.20, 0.15, 0.12.", "The electrons with a U may settle in several states, and this is the lowest that a search found in this cell. The orbitals with a U have less symmetry than the starting structure, and the atoms were free to follow."]}, "run_times": {"relaxation_and_ground_state": ["r²SCAN+U single point, 13 runs: from 5 s (12 atoms, 63 k-points, light settings) to 23 s (12 atoms, 60 k-points, spin-polarised) on 4 vCPUs, summing to 2.6 min.", "r²SCAN+U single point, 9 runs (spin-polarised): from 7 s (24 atoms, 36 k-points, light settings) to 39 s (24 atoms, 120 k-points) on 16 vCPUs (AMD EPYC), summing to 2.3 min.", "r²SCAN+U search for the lowest filling of the orbitals, 3 runs (spin-polarised, light settings): from 21 s (24 atoms, 12 k-points) to 67 s (12 atoms, 18 k-points) on 4 vCPUs, summing to 2.2 min.", "r²SCAN+U relaxation, 3 runs (spin-polarised): from 14 s (12 atoms, 63 k-points, 8 steps) to 39 s (24 atoms, 45 k-points, 12 steps) on 16 vCPUs, summing to 68 s.", "r²SCAN+U single point with band energies, 2 runs (24 atoms, 120 k-points, spin-polarised): 24 s (bands at 45 k-points) and 40 s (bands at 147 k-points) on 16 vCPUs (AMD EPYC).", "Together these used 91 vCPU-minutes."]}}